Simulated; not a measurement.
{"formula": "HgTe", "space_group": "Fm-3m", "property": "lattice thermal conductivity", "of": {"temperature_K": 300}, "method": {"name": "harmonic phonons by finite displacements in r²SCAN+rVV10", "program": "Our DFT code for the forces and phonopy 4.13 for the interpolation, with our own scripts for the force constants and sums", "known_error": "In our tests of r²SCAN, 11 of 136 crystals with a measured structure had an imaginary mode, and in 7 crystals whose lowest mode was at 20i to 73i cm⁻¹, VASP's lay within 9 cm⁻¹ of it."}, "notes": ["The electrons are smeared by 0.15 eV, which weakens any anomaly that comes from the Fermi surface.", "In a metal an imaginary mode can depend on the functional: in our test on a compound without moments, one of about 70i cm⁻¹ in r²SCAN was a real 75 in PBEsol.", "The k-points can move a metal's low modes far: in our tests a denser mesh raised one by half in one metal, and made a large imaginary one real in another.", "Wavevectors q are in the reciprocal axes of the conventional cell.", "The values leave out spin–orbit coupling.", "The remaining notes are on the crystal's structure and ground state.", "A real form can lie above another if it is made at high pressure or temperature. DFT can also misrank two forms, as r²SCAN puts rutile above anatase, and hcp Co above bcc."], "values": {"conductivity_W_per_m_K": null}, "structure": {"cell": {"a": 6.045}, "sites": [["Hg", "4a", 0, 0, 0], ["Te", "4b", 0.5, 0.5, 0.5]], "relaxed_in": "r²SCAN+rVV10", "starting_structure": "a calculated one from the Materials Project"}, "ground_state": {"method": "r²SCAN+rVV10", "program": "our DFT code", "energy_above_hull_meV_per_atom": 94, "magnetic_order": "none"}, "notes_on_the_results": {"notes": ["No conductivity was calculated, since the Boltzmann equation needs every phonon to be real.", "There are imaginary modes at 2 of the 8 wavevectors that were calculated. The lowest calculated mode is 19i cm⁻¹ at q = (1/2, 1/2, 0). It has 100% of its kinetic energy on Te, and moves the atoms mostly across the wavevector. Te moves furthest. So the crystal, as calculated, would probably distort at 0 K, unless zero-point motion prevents it. Heat can make such a structure stable, which harmonic phonons can't show.", "The remaining notes are on the crystal's structure and ground state.", "The crystal lies 94 meV per atom above another structure of this formula, a measured one (COD 1537778) in space group F-43m."]}, "run_times": {"this_property": ["Our DFT code, r²SCAN+rVV10 single point, 2 runs (2 atoms): 8 s (16×16×16 k-mesh) and 16 s (24×24×24 k-mesh) on 4 vCPUs (AMD EPYC).", "Our DFT code, r²SCAN+rVV10 single point, 13 runs: from 15 s (2 atoms, 16×16×16 k-mesh) to 2.1 min (8 atoms, 3,456 k-points) on 16 vCPUs (AMD EPYC), summing to 11 min.", "phonopy, phonon spectrum and thermal properties from given force constants (2 atoms): 2 s on 4 vCPUs (AMD EPYC).", "phonopy, phonon density of states from given force constants (2 atoms): 2 s on 4 vCPUs (AMD EPYC).", "Together these used 3.0 vCPU-hours."]}}